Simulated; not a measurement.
{"formula": "V6PdAl", "space_group": "Pm-3", "property": "Bader charges", "method": {"name": "r²SCAN, with Bader's analysis of the density", "program": "our DFT code", "known_error": "In our tests on over 100 crystals, our DFT code's and VASP's mean charges of an element differed by 0.01 e in the median, and by about 0.3 e at most, in perchlorates, where our DFT code's match a calculation with all the electrons."}, "notes": ["A Bader charge is not an oxidation state: in a salt it's usually smaller, and in an alloy it also counts how the atoms share the space.", "Our own script averages the atoms' charges, and gives any maximum of the density on a bond between two like atoms of a non-metal or metalloid to those atoms.", "Electrons between the atoms, as in an electride, count as an atom's unless the density has a maximum there."], "caution": "The crystal's structure or ground state is in some doubt; see the notes after the results.", "structure": {"cell": {"a": 4.798}, "sites": [["V", "6f", 0.2496, 0, 0.5], ["Pd", "1a", 0, 0, 0], ["Al", "1b", 0.5, 0.5, 0.5]], "relaxed_in": "r²SCAN", "starting_structure": "a calculated one from the Open Quantum Materials Database"}, "values": {"mean_charges_e": {"V": 0.37, "Pd": -1.84, "Al": -0.39}, "mean_basin_volumes_Å3": {"V": 12.6, "Pd": 20.3, "Al": 14.8}}, "ground_state": {"method": "r²SCAN", "program": "our DFT code", "energy_above_hull_meV_per_atom": 64, "magnetic_order": "antiferromagnetic"}, "notes_on_the_results": {"notes": ["The remaining notes are on the crystal's structure and ground state.", "DFT often gives a metal weak moments that the real one lacks, so this one's may not be real.", "In its magnetic order, a distortion strains the crystal by up to 0.5% and shifts atoms by up to 0.01 Å, which is averaged out in the structure that is given."]}, "run_times": {"this_property": ["Our DFT code, r²SCAN single point with Bader charges (8 atoms, 864 k-points, spin-polarised): 37 s on 16 vCPUs (AMD EPYC)."]}}